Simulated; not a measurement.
{"formula": "Dy3Si2O6Cl5", "space_group": "C2/m", "property": "electronic permittivity and Born charges", "method": {"name": "HSE06 perturbation theory, with the ions held, on the structure from r²SCAN", "program": "our DFT code", "known_error": "In our tests of HSE06 on 19 crystals without moments, the electronic permittivity was typically 2% from the measured one, and at worst 35% too low, but no tested crystal had 4f in the core."}, "notes": ["The indices and the reflectance, at normal incidence, hold well below the gap and above the vibrations, and the polarisability is by Clausius and Mossotti's relation. A single permittivity is a mean over directions, and the single index and the reflectance follow from the mean electronic permittivity. The principal indices are listed lowest first, and the birefringence is their spread.", "Tensors have x along a and y in the plane of a and b, and a Born tensor is that of the atom at its site's listed position, with a row for each direction of the field. An element's sites are numbered in the structure's order.", "The remaining notes are on the crystal's structure and ground state.", "Dy is calculated as trivalent, with its 4f electrons held in the core, so their moment and levels are left out. Its PAW file is pslibrary's, regenerated with an added f projector that was set by agreement with VASP.", "The gap in r²SCAN is usually too narrow, but the 4f levels that are left out, above all Pr's and Tb's, can really lie inside a wide gap, and make the real one narrower still."], "caution": "Some of these results are doubtful; see the notes after them.", "structure": {"cell": {"a": 10.559, "b": 10.37, "c": 11.607, "beta": 103.25}, "sites": [["Dy", "4e", 0.25, 0.25, 0], ["Dy", "8j", 0.167, 0.2487, 0.6696], ["Si", "8j", 0.0364, 0.1455, 0.1446], ["O", "4g", 0, 0.1409, 0], ["O", "4i", 0.0483, 0, 0.1955], ["O", "8j", 0.0876, 0.2197, 0.8281], ["O", "8j", 0.1747, 0.2185, 0.1718], ["Cl", "4i", 0.2209, 0, 0.6651], ["Cl", "4i", 0.3126, 0, 0.0028], ["Cl", "4i", 0.3767, 0, 0.3578], ["Cl", "8j", 0.1054, 0.2207, 0.4201]], "relaxed_in": "r²SCAN", "starting_structure": "a calculated one from the Materials Project"}, "values": {"electronic_permittivity": 2.94, "refractive_index": 1.71, "principal_refractive_indices": [1.694, 1.71, 1.74], "birefringence": 0.046, "reflectance_below_the_gap": 0.069, "electronic_polarisability_Å3_per_formula_unit": 29.0, "electronic_permittivity_tensor": [[2.87, 0, 0], [0, 3.03, 0], [0, 0, 2.92]], "born_charges_e": [{"site": "Dy1", "mean": 3.95, "tensor": [[3.4, 0.44, 0], [0.08, 4.1, -0.01], [-0.01, 0, 4.35]]}, {"site": "Dy2", "mean": 3.91, "tensor": [[3.7, 0.21, 0.01], [-0.1, 4.0, -0.08], [0.01, 0.01, 4.04]]}, {"site": "Si", "mean": 3.45, "tensor": [[3.65, -0.01, 0], [0.02, 3.29, -0.08], [0, 0.29, 3.43]]}, {"site": "O1", "mean": -2.03, "tensor": [[-1.76, 0, 0], [0, -1.19, 0], [0, 0, -3.14]]}, {"site": "O2", "mean": -1.79, "tensor": [[-1.21, 0, 0], [0, -2.92, 0], [0, 0, -1.25]]}, {"site": "O3", "mean": -2.11, "tensor": [[-2.42, -0.56, 0.23], [-0.49, -1.36, 0.1], [0.24, 0.15, -2.55]]}, {"site": "O4", "mean": -2.12, "tensor": [[-2.41, -0.57, -0.22], [-0.51, -1.39, -0.13], [-0.23, -0.17, -2.56]]}, {"site": "Cl1", "mean": -1.29, "tensor": [[-0.6, 0, 0.01], [0, -2.69, 0], [0.02, 0, -0.58]]}, {"site": "Cl2", "mean": -1.25, "tensor": [[-0.67, 0, 0], [0, -2.52, 0], [0, 0, -0.55]]}, {"site": "Cl3", "mean": -1.3, "tensor": [[-0.59, 0, -0.03], [0, -2.74, 0], [-0.04, 0, -0.58]]}, {"site": "Cl4", "mean": -1.28, "tensor": [[-1.8, -0.01, 0], [0.01, -0.56, -0.04], [0, -0.08, -1.49]]}]}, "ground_state": {"method": "r²SCAN", "program": "our DFT code", "energy_above_hull_meV_per_atom": 0, "magnetic_order_without_4f_moments": "none"}, "notes_on_the_results": {"notes": ["The structure's stability wasn't tested in HSE06. In r²SCAN a vibration at Γ is imaginary, at 113i cm⁻¹."]}, "run_times": {"this_property": ["Our DFT code, HSE06 single point (32 atoms, 9 k-points): 2.6 min on 16 vCPUs (Intel Xeon).", "Our DFT code, HSE06 DFPT permittivity and Born charges with their ground state (32 atoms, 9 k-points): 7.7 min on 32 vCPUs (Intel Xeon).", "Together these used 4.8 vCPU-hours."]}}